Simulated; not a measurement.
{"formula": "CdIn2SiAs4", "space_group": "I-42m", "property": "lattice thermal conductivity", "of": {"temperature_K": 300}, "method": {"name": "the phonons' Boltzmann equation with three-phonon, four-phonon and isotope scattering, and wave-like tunnelling between branches, on forces from r²SCAN+rVV10", "program": "The DFT code, phono3py 4.13 and FourPhonon 1.3, with our own scripts for the force constants", "known_error": "In our test of r²SCAN near 300 K on 44 crystals that are bonded in three dimensions, it lay typically 13% above single crystals' measured values and 50% above polycrystals', and one in ten was off by a factor of 2."}, "notes": ["The crystal is taken as perfectly ordered, and any mixing of its elements on one kind of site, as in a solid solution, would usually lower the conductivity, and greatly if their masses differ widely.", "The conductivity is a mean over directions, for the perfect lattice as it is at 0 K, whether or not that survives to this temperature.", "The force constants were fitted to the forces in 140 randomly displaced supercells, with Born charges found by perturbation theory with r²SCAN.", "The strongest bonds set the cubic forces' share, which says little of a loosely held atom.", "The carriers' medians are weighted by the heat that each mode carries, and that of the free path needn't be the product of the other two. These medians follow whichever modes still carry the heat, so more scattering can raise them.", "Branches are counted from the lowest at each wavevector.", "The phonons' mesh has 1,210 wavevectors, and a listed mode's share of the heat is that of all its equivalent wavevectors together. The modes nearest Γ also stand for the longer waves that the mesh misses, so their shares, and those of the lowest frequencies, depend on the mesh. The four-phonon rates are sampled at random, so the lifetime and share of a mode that is scattered mostly that way can be far off.", "Tunnelling between branches is in the conductivity, and is left out of the shares of the heat and of the medians.", "The grains' walls are taken to scatter every phonon. The values by axis within one grain have the bulk crystal's tunnelling.", "Wavevectors q are in the reciprocal axes of the conventional cell."], "caution": "The crystal's structure or ground state is in some doubt; see the notes after the results.", "structure": {"cell": {"a": 5.989, "c": 11.529}, "sites": [["Cd", "2a", 0, 0, 0], ["In", "4d", 0, 0.5, 0.25], ["Si", "2b", 0, 0, 0.5], ["As", "8i", 0.2292, 0.2292, 0.3838]], "relaxed_in": "r²SCAN+rVV10", "starting_structure": "a calculated one from the Alexandria database"}, "values": {"conductivity_W_per_m_K": 8.6, "conductivity_by_axis_W_per_m_K": {"a": 9.0, "b": 9.0, "c": 7.9}, "isotopically_pure_conductivity_W_per_m_K": 8.7, "conductivity_in_100_nm_grains_W_per_m_K": 3.5, "conductivity_by_axis_within_one_100_nm_grain_W_per_m_K": {"a": 3.7, "b": 3.7, "c": 3.0}, "frequency_below_which_heat_is_carried_in_100_nm_grains_cm-1": {"50%": 50, "90%": 111}, "percent_of_heat_by_the_lowest_three_branches_in_100_nm_grains": 52, "lattice_thermal_diffusivity_mm2_per_s": 5.8, "isochoric_heat_capacity_MJ_per_m3_K": 1.49, "heat_carriers": {"median_free_path_nm": 200, "median_speed_km_per_s": 2.2, "median_lifetime_ps": 85, "percent_of_heat_capacity_that_carries_half_the_heat": 0.48}, "frequency_below_which_heat_is_carried_cm-1": {"50%": 32, "90%": 80}, "percent_of_heat_by_frequency_cm-1": {"0 to 20": 18, "20 to 40": 46, "40 to 60": 18, "60 to 80": 8, "80 to 100": 4, "100 to 120": 2, "over 120": 3}, "percent_of_heat_by_branch": {"1": 30, "2": 25, "3": 22, "4": 2, "5": 5, "6": 5, "7 to 24": 11}, "modes_that_carry_the_most_heat": [{"branch": 3, "at": "q = (1/11, 0, 0)", "equivalent_wavevectors": 4, "frequency_cm-1": 21, "speed_km_per_s": 4.2, "lifetime_ps": 300, "percent_of_heat": 7.0}, {"branch": 3, "at": "q = (1/11, 0, 1/5)", "equivalent_wavevectors": 8, "frequency_cm-1": 34, "speed_km_per_s": 4.2, "lifetime_ps": 86, "percent_of_heat": 3.9}, {"branch": 1, "at": "q = (1/11, 0, 1/5)", "equivalent_wavevectors": 8, "frequency_cm-1": 14, "speed_km_per_s": 1.8, "lifetime_ps": 470, "percent_of_heat": 3.8}, {"branch": 2, "at": "q = (1/11, 0, 0)", "equivalent_wavevectors": 4, "frequency_cm-1": 14, "speed_km_per_s": 2.6, "lifetime_ps": 390, "percent_of_heat": 3.6}, {"branch": 3, "at": "q = (0, 0, 1/5)", "equivalent_wavevectors": 2, "frequency_cm-1": 23, "speed_km_per_s": 3.9, "lifetime_ps": 250, "percent_of_heat": 3.1}, {"branch": 1, "at": "q = (1/11, 0, 0)", "equivalent_wavevectors": 4, "frequency_cm-1": 13, "speed_km_per_s": 2.6, "lifetime_ps": 340, "percent_of_heat": 3.0}, {"branch": 2, "at": "q = (1/11, 0, 1/5)", "equivalent_wavevectors": 8, "frequency_cm-1": 21, "speed_km_per_s": 2.6, "lifetime_ps": 140, "percent_of_heat": 2.5}, {"branch": 1, "at": "q = (2/11, 1/11, 1/5)", "equivalent_wavevectors": 16, "frequency_cm-1": 26, "speed_km_per_s": 2.2, "lifetime_ps": 120, "percent_of_heat": 2.1}], "heat_capacity_weighted_anharmonic_linewidth_percent_of_frequency": 0.95, "cubic_forces_at_classical_thermal_displacements_percent_of_harmonic": 18, "four_phonon_percent_of_heat_carrying_phonons_scattering": 15, "tunnelling_percent_of_conductivity": 1}, "ground_state": {"method": "r²SCAN+rVV10", "program": "dft", "energy_above_hull_meV_per_atom": 4, "magnetic_order": "none"}, "notes_on_the_results": {"notes": ["The conductivity would be 21% higher without four-phonon scattering, and 1% lower in the relaxation-time approximation.", "Our own correction for the longest sound waves, which phono3py's mesh samples poorly, gives 16% of the conductivity.", "By the fitted force constants, the lowest optical mode at Γ is 49 cm⁻¹, moving the atoms mostly perpendicular to c, with 39% of its kinetic energy on Cd, 32% on As and 29% on In; and the lowest mode of the waves that double the cell, at q = (1/2, 1/2, 0), is 42 cm⁻¹, with 35% of its kinetic energy on As, 35% on In and 30% on Cd.", "A separate calculation of its harmonic spectrum, by frozen waves, found no imaginary mode at its own wavevectors.", "The remaining notes are on the crystal's structure and ground state.", "At its size, the gap in r²SCAN+rVV10 is typically 20 to 40% too narrow, by our tests, and can be under half the real one."]}, "run_times": {"this_property": ["Drawing of randomly displaced supercells: 1 s on 4 vCPUs (AMD EPYC).", "r²SCAN+rVV10 single point, 116 runs: from 8 s (32 atoms, 9 k-points) to 30 s (40 atoms, 12 k-points) on 16 vCPUs (AMD EPYC), summing to 28 min.", "r²SCAN+rVV10 single point, 28 runs (24 atoms): from 18 s (9 k-points) to 29 s (12 k-points) on 4 vCPUs (AMD EPYC), summing to 11 min.", "r²SCAN DFPT permittivity and Born charges with their ground state (8 atoms, 200 k-points, further k-points of its own for the field's response): 36 s on 16 vCPUs (AMD EPYC).", "phono3py and FourPhonon, phonon Boltzmann transport with three-phonon scattering and randomly sampled four-phonon processes, after a fit of force constants to given forces (8 atoms, 1,210 three-phonon q-points): 3.0 min on 16 vCPUs (AMD EPYC).", "Together these used 9.2 vCPU-hours."]}}